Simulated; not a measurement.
{"formula": "VRuP", "space_group": "P-62m", "property": "Bader charges", "method": {"name": "r²SCAN, with Bader's analysis of the density", "program": "our DFT code", "known_error": "In our tests on over 100 crystals, our DFT code's and VASP's mean charges of an element differed by 0.01 e in the median, and by about 0.3 e at most, in perchlorates, where our DFT code's match a calculation with all the electrons."}, "notes": ["Sites are numbered by element in the order of the structure's list, and are given only where an element's atoms differ by 0.05 e or more.", "A Bader charge is not an oxidation state: in a salt it's usually smaller, and in an alloy it also counts how the atoms share the space.", "Our own script averages the atoms' charges, and gives any maximum of the density on a bond between two like atoms of a non-metal or metalloid to those atoms.", "Electrons between the atoms, as in an electride, count as an atom's unless the density has a maximum there.", "The remaining notes are on the crystal's structure and ground state.", "A non-collinear magnetic order, of which none was calculated, may be lower.", "r²SCAN can give a metal moments that are too large, or that the real one lacks, and can choose the wrong order.", "r²SCAN's large moments on V made several metals' volumes over 5% too large in our tests."], "caution": "The crystal's structure or ground state is in some doubt; see the notes after the results.", "values": {"mean_charges_e": {"V": 1.22, "Ru": -0.35, "P": -0.87}, "charges_of_unlike_sites_e": {"P1": -0.67, "P2": -0.97}, "mean_basin_volumes_Å3": {"V": 9.9, "Ru": 15.1, "P": 14.7}}, "structure": {"cell": {"a": 6.118, "c": 3.672}, "sites": [["V", "3f", 0.4102, 0, 0], ["Ru", "3g", 0.7455, 0, 0.5], ["P", "1a", 0, 0, 0], ["P", "2d", "1/3", "2/3", 0.5]], "relaxed_in": "r²SCAN", "starting_structure": "a calculated one from the Open Quantum Materials Database"}, "ground_state": {"method": "r²SCAN", "program": "our DFT code", "energy_above_hull_meV_per_atom": 27, "magnetic_order": "antiferromagnetic"}, "notes_on_the_results": {"notes": ["The remaining notes are on the crystal's structure and ground state.", "The crystal lies 27 meV per atom above another structure of this formula, one built by analogy with a form of TaRuP, in space group Pnma.", "In its magnetic order, a distortion strains the crystal by up to 0.4% and shifts atoms by up to 0.02 Å, which is averaged out in the structure that is given."]}, "run_times": {"this_property": ["Our DFT code, r²SCAN single point with Bader charges (18 atoms, 360 k-points, spin-polarised): 2.0 min on 16 vCPUs (AMD EPYC)."]}}